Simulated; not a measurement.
{"material": "amorphous La₀.₈Zn₀.₂O₁.₄ on GaN", "family": "amorphous insulators on GaN and silicon carbide", "design": {"channel": "GaN", "host": "La", "guest": "Zn", "share": 0.2, "nitrogen": 0}, "what": "one periodic stack of amorphous La₀.₈Zn₀.₂O₁.₄ and GaN(0001), with two interfaces", "formula": "Ga120La32Zn8H18N120O65", "method": "Quenched from the melt with the learned potential PET-MAD, and partly relaxed in r²SCAN with the channel's inner planes held. The barriers use this stack's line-up, HSE06 edges for the channel, and dielectric-dependent PBE0 edges for the vibrating glass. The channel is two mirrored halves, whose backs are capped with hydrogen and face each other across a gap.", "check_against_measurements": {"summary": "Barriers for holes were compared with 18 photoemission values from three groups, mostly of simple oxides on GaN. A change of insulator within one group's values was 0.63 eV off, against 1.03 eV for predicting no change, but among the metal oxides alone it was hardly better than predicting no change. Barriers for electrons failed the same check (1.6 eV off, no better than no change), and oxynitrides, the interface's own dipole and the other properties are unchecked.", "properties": {"barrier for holes": {"bar": "missed, with an error in a change of 0.63 eV, where 0.5 was allowed and predicting no change gives 1.03", "least_change_taken_as_resolved": "0.65 eV"}}, "failed": {"barrier for electrons": "an error in a change of 1.63 eV, against a bar of 0.50 and 1.60 for predicting no change"}}, "known_limit": "Against 12 measured cases on GaN and SiC, ten of this method's conduction edges were within about 0.8 eV, as often high as low. MgO's was about 3 eV too low, and that of an oxide of Al and Ti 1.5 eV too high. So a change in the barrier for electrons between insulators was no better than predicting none.", "caveats": ["By our own rule, a cell is partly crystallised if its cations' strongest Bragg peak is over half a perfect crystal's. Glassy ones have 0.15 to 0.4 of it, and some lie between.", "The hybrid's gaps of these glasses can miss those of real films by about 2 eV either way. Silica's is 9.9 eV against a measured 8.9 (Afanas'ev and Stesmans, 2000), and MgO's barriers on GaN are 2.3 eV for holes and 0.1 for electrons, against a measured 1.2 and 2.8 (Supardan and colleagues, 2019)."], "against_photoemission": "This very pair wasn't compared. In the check's La₂O₃ on GaN, the barrier for holes is 0.97 eV below one group's measured value. This design may miss by another amount.", "quench_ps": 13.8, "partly_crystallised": false, "strongest_bragg_peak_of_the_cations": 0.443, "barriers_ev": {"electrons": 1.042, "holes": 0.631}, "r2scan_gap_at_one_k_point_ev": 2.359, "largest_force_left_ev_angstrom": 0.091, "structure_from_learned_potential": {"lattice_angstrom": [[9.567, 5.524, 0.0], [-9.567, 5.524, 0.0], [0.0, 0.0, 46.893]], "sites_fractional": [["Ga", 0.0033, 0.5014, 0.6009], ["Ga", 0.1703, 0.8385, 0.599], ["Ga", 0.0019, 0.9958, 0.5965], ["Ga", 0.1698, 0.333, 0.6023], ["Ga", 0.3321, 0.6644, 0.599], ["Ga", 0.3494, 0.1768, 0.5991], ["Ga", 0.5039, 0.5076, 0.6004], ["Ga", 0.6649, 0.8332, 0.5865], ["Ga", 0.4997, 0.9985, 0.5949], ["Ga", 0.6753, 0.3271, 0.5982], ["Ga", 0.8358, 0.6626, 0.5978], ["Ga", 0.8307, 0.1601, 0.6013], ["N", 0.1678, 0.6687, 0.5855], ["N", 0.3345, 0.0045, 0.584], ["N", 0.172, 0.1678, 0.5866], ["N", 0.3334, 0.4976, 0.5859], ["N", 0.4958, 0.8278, 0.5824], ["N", 0.513, 0.3442, 0.5853], ["N", 0.6706, 0.6676, 0.5838], ["N", 0.8359, 0.0001, 0.5837], ["N", 0.6705, 0.1611, 0.5834], ["N", 0.8377, 0.4981, 0.5848], ["N", 0.0011, 0.8294, 0.584], ["N", 0.0004, 0.3301, 0.5876], ["Ga", 0.1659, 0.6666, 0.5437], ["Ga", 0.3322, 0.0007, 0.5427], ["Ga", 0.1687, 0.1684, 0.5439], ["Ga", 0.333, 0.4991, 0.5439], ["Ga", 0.4961, 0.8322, 0.5409], ["Ga", 0.502, 0.3348, 0.5435], ["Ga", 0.6669, 0.6629, 0.5417], ["Ga", 0.8368, 0.0039, 0.5415], ["Ga", 0.6681, 0.1667, 0.5425], ["Ga", 0.8344, 0.4992, 0.5433], ["Ga", 0.0005, 0.8323, 0.5427], ["Ga", 0.0006, 0.3334, 0.5447], ["N", 0.0, 0.5, 0.5293], ["N", 0.1667, 0.8333, 0.5293], ["N", 0.0, 0.0, 0.5293], ["N", 0.1667, 0.3333, 0.5293], ["N", 0.3333, 0.6667, 0.5293], ["N", 0.3333, 0.1667, 0.5293], ["N", 0.5, 0.5, 0.5293], ["N", 0.6667, 0.8333, 0.5293], ["N", 0.5, 0.0, 0.5293], ["N", 0.6667, 0.3333, 0.5293], ["N", 0.8333, 0.6667, 0.5293], ["N", 0.8333, 0.1667, 0.5293], ["Ga", 0.0, 0.5, 0.4876], ["Ga", 0.1667, 0.8333, 0.4876], ["Ga", 0.0, 0.0, 0.4876], ["Ga", 0.1667, 0.3333, 0.4876], ["Ga", 0.3333, 0.6667, 0.4876], ["Ga", 0.3333, 0.1667, 0.4876], ["Ga", 0.5, 0.5, 0.4876], ["Ga", 0.6667, 0.8333, 0.4876], ["Ga", 0.5, 0.0, 0.4876], ["Ga", 0.6667, 0.3333, 0.4876], ["Ga", 0.8333, 0.6667, 0.4876], ["Ga", 0.8333, 0.1667, 0.4876], ["N", 0.1667, 0.6667, 0.4739], ["N", 0.3333, 1.0, 0.4739], ["N", 0.1667, 0.1667, 0.4739], ["N", 0.3333, 0.5, 0.4739], ["N", 0.5, 0.8333, 0.4739], ["N", 0.5, 0.3333, 0.4739], ["N", 0.6667, 0.6667, 0.4739], ["N", 0.8333, 1.0, 0.4739], ["N", 0.6667, 0.1667, 0.4739], ["N", 0.8333, 0.5, 0.4739], ["N", 0.0, 0.8333, 0.4739], ["N", 1.0, 0.3333, 0.4739], ["Ga", 0.1667, 0.6667, 0.4322], ["Ga", 0.3333, 1.0, 0.4322], ["Ga", 0.1667, 0.1667, 0.4322], ["Ga", 0.3333, 0.5, 0.4322], ["Ga", 0.5, 0.8333, 0.4322], ["Ga", 0.5, 0.3333, 0.4322], ["Ga", 0.6667, 0.6667, 0.4322], ["Ga", 0.8333, 1.0, 0.4322], ["Ga", 0.6667, 0.1667, 0.4322], ["Ga", 0.8333, 0.5, 0.4322], ["Ga", 0.0, 0.8333, 0.4322], ["Ga", 1.0, 0.3333, 0.4322], ["N", 0.0, 0.5, 0.4185], ["N", 0.1667, 0.8333, 0.4185], ["N", 0.0, 0.0, 0.4185], ["N", 0.1667, 0.3333, 0.4185], ["N", 0.3333, 0.6667, 0.4185], ["N", 0.3333, 0.1667, 0.4185], ["N", 0.5, 0.5, 0.4185], ["N", 0.6667, 0.8333, 0.4185], ["N", 0.5, 0.0, 0.4185], ["N", 0.6667, 0.3333, 0.4185], ["N", 0.8333, 0.6667, 0.4185], ["N", 0.8333, 0.1667, 0.4185], ["Ga", 0.0, 0.5, 0.3768], ["Ga", 0.1667, 0.8333, 0.3768], ["Ga", 0.0, 0.0, 0.3768], ["Ga", 0.1667, 0.3333, 0.3768], ["Ga", 0.3333, 0.6667, 0.3768], ["Ga", 0.3333, 0.1667, 0.3768], ["Ga", 0.5, 0.5, 0.3768], ["Ga", 0.6667, 0.8333, 0.3768], ["Ga", 0.5, 0.0, 0.3768], ["Ga", 0.6667, 0.3333, 0.3768], ["Ga", 0.8333, 0.6667, 0.3768], ["Ga", 0.8333, 0.1667, 0.3768], ["N", 0.1667, 0.6667, 0.3631], ["N", 0.3333, 1.0, 0.3631], ["N", 0.1667, 0.1667, 0.3631], ["N", 0.3333, 0.5, 0.3631], ["N", 0.5, 0.8333, 0.3631], ["N", 0.5, 0.3333, 0.3631], ["N", 0.6667, 0.6667, 0.3631], ["N", 0.8333, 1.0, 0.3631], ["N", 0.6667, 0.1667, 0.3631], ["N", 0.8333, 0.5, 0.3631], ["N", 0.0, 0.8333, 0.3631], ["N", 1.0, 0.3333, 0.3631], ["H", 0.3333, 1.0, 0.3414], ["H", 0.1667, 0.1667, 0.3414], ["H", 0.3333, 0.5, 0.3414], ["H", 0.5, 0.8333, 0.3414], ["H", 0.6667, 0.6667, 0.3414], ["H", 0.6667, 0.1667, 0.3414], ["H", 0.8333, 0.5, 0.3414], ["H", 0.0, 0.8333, 0.3414], ["H", 1.0, 0.3333, 0.3414], ["Ga", 0.9984, 0.505, 0.9965], ["Ga", 0.1674, 0.8351, 0.0006], ["Ga", 0.0009, 0.0036, 0.0101], ["Ga", 0.1693, 0.3411, 0.0], ["Ga", 0.3325, 0.6678, 0.9983], ["Ga", 0.3233, 0.1632, 0.9998], ["Ga", 0.5023, 0.5001, 0.0007], ["Ga", 0.6635, 0.8314, 0.0085], ["Ga", 0.4984, 0.0048, 0.9984], ["Ga", 0.6644, 0.3336, 0.9975], ["Ga", 0.8381, 0.6821, 0.9978], ["Ga", 0.8298, 0.1648, 0.9991], ["N", 0.1659, 0.6662, 0.0131], ["N", 0.333, 0.0014, 0.0139], ["N", 0.1644, 0.1734, 0.0153], ["N", 0.3374, 0.5054, 0.0138], ["N", 0.4988, 0.8372, 0.0131], ["N", 0.4955, 0.3288, 0.013], ["N", 0.6688, 0.6681, 0.015], ["N", 0.8309, 1.0, 0.0152], ["N", 0.6666, 0.1689, 0.0129], ["N", 0.8313, 0.5072, 0.0109], ["N", 0.002, 0.8373, 0.0154], ["N", 0.9963, 0.3352, 0.0121], ["Ga", 0.166, 0.6654, 0.0547], ["Ga", 0.3335, 0.0002, 0.0552], ["Ga", 0.1697, 0.1705, 0.0569], ["Ga", 0.3342, 0.5013, 0.0552], ["Ga", 0.4967, 0.8336, 0.0559], ["Ga", 0.5001, 0.3323, 0.0548], ["Ga", 0.6672, 0.6645, 0.0566], ["Ga", 0.8327, 0.0018, 0.0577], ["Ga", 0.6663, 0.1675, 0.0547], ["Ga", 0.8333, 0.5004, 0.0537], ["Ga", 0.0001, 0.8308, 0.0568], ["Ga", 0.9997, 0.3345, 0.0544], ["N", 0.0, 0.5, 0.069], ["N", 0.1667, 0.8333, 0.069], ["N", 0.0, 0.0, 0.069], ["N", 0.1667, 0.3333, 0.069], ["N", 0.3333, 0.6667, 0.069], ["N", 0.3333, 0.1667, 0.069], ["N", 0.5, 0.5, 0.069], ["N", 0.6667, 0.8333, 0.069], ["N", 0.5, 0.0, 0.069], ["N", 0.6667, 0.3333, 0.069], ["N", 0.8333, 0.6667, 0.069], ["N", 0.8333, 0.1667, 0.069], ["Ga", 0.0, 0.5, 0.1108], ["Ga", 0.1667, 0.8333, 0.1108], ["Ga", 0.0, 0.0, 0.1108], ["Ga", 0.1667, 0.3333, 0.1108], ["Ga", 0.3333, 0.6667, 0.1108], ["Ga", 0.3333, 0.1667, 0.1108], ["Ga", 0.5, 0.5, 0.1108], ["Ga", 0.6667, 0.8333, 0.1108], ["Ga", 0.5, 0.0, 0.1108], ["Ga", 0.6667, 0.3333, 0.1108], ["Ga", 0.8333, 0.6667, 0.1108], ["Ga", 0.8333, 0.1667, 0.1108], ["N", 0.1667, 0.6667, 0.1244], ["N", 0.3333, 1.0, 0.1244], ["N", 0.1667, 0.1667, 0.1244], ["N", 0.3333, 0.5, 0.1244], ["N", 0.5, 0.8333, 0.1244], ["N", 0.5, 0.3333, 0.1244], ["N", 0.6667, 0.6667, 0.1244], ["N", 0.8333, 1.0, 0.1244], ["N", 0.6667, 0.1667, 0.1244], ["N", 0.8333, 0.5, 0.1244], ["N", 0.0, 0.8333, 0.1244], ["N", 1.0, 0.3333, 0.1244], ["Ga", 0.1667, 0.6667, 0.1662], ["Ga", 0.3333, 1.0, 0.1662], ["Ga", 0.1667, 0.1667, 0.1662], ["Ga", 0.3333, 0.5, 0.1662], ["Ga", 0.5, 0.8333, 0.1662], ["Ga", 0.5, 0.3333, 0.1662], ["Ga", 0.6667, 0.6667, 0.1662], ["Ga", 0.8333, 1.0, 0.1662], ["Ga", 0.6667, 0.1667, 0.1662], ["Ga", 0.8333, 0.5, 0.1662], ["Ga", 0.0, 0.8333, 0.1662], ["Ga", 1.0, 0.3333, 0.1662], ["N", 0.0, 0.5, 0.1798], ["N", 0.1667, 0.8333, 0.1798], ["N", 0.0, 0.0, 0.1798], ["N", 0.1667, 0.3333, 0.1798], ["N", 0.3333, 0.6667, 0.1798], ["N", 0.3333, 0.1667, 0.1798], ["N", 0.5, 0.5, 0.1798], ["N", 0.6667, 0.8333, 0.1798], ["N", 0.5, 0.0, 0.1798], ["N", 0.6667, 0.3333, 0.1798], ["N", 0.8333, 0.6667, 0.1798], ["N", 0.8333, 0.1667, 0.1798], ["Ga", 0.0, 0.5, 0.2215], ["Ga", 0.1667, 0.8333, 0.2215], ["Ga", 0.0, 0.0, 0.2215], ["Ga", 0.1667, 0.3333, 0.2215], ["Ga", 0.3333, 0.6667, 0.2215], ["Ga", 0.3333, 0.1667, 0.2215], ["Ga", 0.5, 0.5, 0.2215], ["Ga", 0.6667, 0.8333, 0.2215], ["Ga", 0.5, 0.0, 0.2215], ["Ga", 0.6667, 0.3333, 0.2215], ["Ga", 0.8333, 0.6667, 0.2215], ["Ga", 0.8333, 0.1667, 0.2215], ["N", 0.1667, 0.6667, 0.2352], ["N", 0.3333, 1.0, 0.2352], ["N", 0.1667, 0.1667, 0.2352], ["N", 0.3333, 0.5, 0.2352], ["N", 0.5, 0.8333, 0.2352], ["N", 0.5, 0.3333, 0.2352], ["N", 0.6667, 0.6667, 0.2352], ["N", 0.8333, 1.0, 0.2352], ["N", 0.6667, 0.1667, 0.2352], ["N", 0.8333, 0.5, 0.2352], ["N", 0.0, 0.8333, 0.2352], ["N", 1.0, 0.3333, 0.2352], ["H", 0.3333, 1.0, 0.2569], ["H", 0.1667, 0.1667, 0.2569], ["H", 0.3333, 0.5, 0.2569], ["H", 0.5, 0.8333, 0.2569], ["H", 0.6667, 0.6667, 0.2569], ["H", 0.6667, 0.1667, 0.2569], ["H", 0.8333, 0.5, 0.2569], ["H", 0.0, 0.8333, 0.2569], ["H", 1.0, 0.3333, 0.2569], ["Zn", 0.6721, 0.2348, 0.7316], ["O", 0.7709, 0.2038, 0.7835], ["O", 0.8193, 0.9628, 0.7493], ["La", 0.365, 0.5538, 0.6742], ["O", 0.0065, 0.5073, 0.7581], ["O", 0.4563, 0.645, 0.7251], ["O", 0.8146, 0.509, 0.6959], ["O", 0.5518, 0.741, 0.9106], ["O", 0.4879, 0.9669, 0.6325], ["O", 0.9214, 0.716, 0.7478], ["Zn", 0.8814, 0.5176, 0.7335], ["La", 0.7659, 0.8406, 0.6536], ["O", 0.4005, 0.87, 0.6909], ["O", 0.1393, 0.7204, 0.8671], ["La", 0.2095, 0.5465, 0.858], ["O", 0.9632, 0.3311, 0.8518], ["La", 0.9774, 0.3894, 0.8032], ["La", 0.9861, 0.3229, 0.6685], ["O", 0.3862, 0.2132, 0.6376], ["O", 0.6443, 0.6159, 0.7742], ["O", 0.6926, 0.2948, 0.6363], ["O", 0.8193, 0.1169, 0.64], ["La", 0.9838, 0.108, 0.8693], ["O", 0.0005, 0.5081, 0.9569], ["La", 0.179, 0.1067, 0.6603], ["La", 0.3253, 0.9464, 0.8642], ["O", 0.2323, 0.9499, 0.9098], ["O", 0.4862, 0.0686, 0.7458], ["O", 0.2058, 0.5974, 0.8026], ["La", 0.1811, 0.1408, 0.8041], ["O", 0.6714, 0.9136, 0.69], ["O", 0.2715, 0.7675, 0.7478], ["La", 0.2195, 0.5278, 0.7461], ["O", 0.1874, 0.3557, 0.9616], ["O", 0.2254, 0.0163, 0.7039], ["La", 0.0152, 0.941, 0.7294], ["O", 0.4122, 0.2498, 0.7866], ["O", 0.8239, 0.1377, 0.8986], ["La", 0.6225, 0.0516, 0.816], ["O", 0.1572, 0.4808, 0.6991], ["La", 0.3808, 0.5132, 0.9318], ["O", 0.6549, 0.3257, 0.9579], ["La", 0.6582, 0.4357, 0.7971], ["O", 0.8861, 0.8663, 0.8829], ["Zn", 0.8389, 0.0477, 0.707], ["Zn", 0.8908, 0.1701, 0.7571], ["La", 0.4406, 0.1595, 0.9323], ["O", 0.343, 0.6787, 0.9593], ["O", 0.9815, 0.9689, 0.6353], ["La", 0.6359, 0.7703, 0.8661], ["O", 0.025, 0.1216, 0.695], ["O", 0.5271, 0.5558, 0.639], ["La", 0.0, 0.3042, 0.9338], ["O", 0.2623, 0.3696, 0.8451], ["O", 0.6668, 0.3975, 0.7474], ["La", 0.6705, 0.6104, 0.7264], ["O", 0.0049, 0.5081, 0.6404], ["O", 0.5395, 0.5173, 0.9628], ["O", 0.497, 0.3831, 0.9053], ["O", 0.8577, 0.7907, 0.6918], ["La", 0.5359, 0.8709, 0.7358], ["La", 0.7576, 0.2897, 0.8759], ["La", 0.7271, 0.533, 0.9343], ["O", 0.1861, 0.509, 0.9067], ["Zn", 0.3239, 0.8285, 0.6527], ["O", 0.1393, 0.8272, 0.9627], ["O", 0.3324, 0.6699, 0.6379], ["O", 0.7649, 0.9726, 0.8355], ["O", 0.8239, 0.1184, 0.9613], ["La", 0.4072, 0.2334, 0.7298], ["O", 0.8309, 0.5134, 0.8915], ["La", 0.9188, 0.6931, 0.8559], ["La", 0.6131, 0.0874, 0.6682], ["O", 0.6148, 0.261, 0.8369], ["O", 0.1731, 0.8553, 0.6388], ["La", 0.0611, 0.9604, 0.9352], ["O", 0.361, 0.9339, 0.8108], ["Zn", 0.3842, 0.7593, 0.8078], ["O", 0.8489, 0.7406, 0.9603], ["O", 0.5404, 0.0797, 0.8955], ["La", 0.0916, 0.7468, 0.7833], ["La", 0.7695, 0.8285, 0.7949], ["O", 0.0754, 0.2632, 0.7749], ["O", 0.1734, 0.3291, 0.6426], ["La", 0.4451, 0.3456, 0.8576], ["La", 0.6393, 0.9748, 0.9284], ["O", 0.8181, 0.653, 0.6372], ["O", 0.2667, 0.1135, 0.8483], ["O", 0.0849, 0.1595, 0.9113], ["Zn", 0.2968, 0.9043, 0.7193], ["O", 0.1894, 0.0019, 0.7654], ["O", 0.991, 0.8794, 0.8123], ["O", 0.8211, 0.2077, 0.7188], ["O", 0.4317, 0.7721, 0.8495], ["La", 0.6065, 0.4077, 0.6616], ["La", 0.1825, 0.704, 0.9309], ["O", 0.5607, 0.8529, 0.787], ["O", 0.5539, 0.2235, 0.6964], ["O", 0.2665, 0.1285, 0.9624], ["O", 0.4667, 0.4233, 0.7002], ["Zn", 0.3815, 0.0539, 0.78], ["La", 0.9879, 0.6781, 0.6677], ["O", 0.9004, 0.557, 0.8131], ["O", 0.4963, 0.0077, 0.9593], ["O", 0.6563, 0.596, 0.8402]]}, "structure_after_r2scan": {"lattice_angstrom": [[9.567, 5.524, 0.0], [-9.567, 5.524, 0.0], [0.0, 0.0, 46.893]], "sites_fractional": [["Ga", 0.002, 0.5002, 0.6012], ["Ga", 0.1687, 0.8383, 0.5992], ["Ga", 0.0024, 0.9974, 0.5959], ["Ga", 0.169, 0.3321, 0.602], ["Ga", 0.3304, 0.6649, 0.5994], ["Ga", 0.3477, 0.1775, 0.599], ["Ga", 0.5033, 0.51, 0.6008], ["Ga", 0.6644, 0.8338, 0.5869], ["Ga", 0.4993, 0.9999, 0.5956], ["Ga", 0.6739, 0.3272, 0.5988], ["Ga", 0.8361, 0.6623, 0.5977], ["Ga", 0.8298, 0.1603, 0.6017], ["N", 0.1662, 0.6685, 0.5855], ["N", 0.3338, 0.0047, 0.5841], ["N", 0.172, 0.1686, 0.5857], ["N", 0.3329, 0.4988, 0.586], ["N", 0.4952, 0.829, 0.5829], ["N", 0.5125, 0.3456, 0.5855], ["N", 0.6708, 0.6684, 0.5838], ["N", 0.8351, 0.0007, 0.5836], ["N", 0.6699, 0.1618, 0.5836], ["N", 0.8368, 0.4971, 0.5848], ["N", 0.0005, 0.8297, 0.5838], ["N", 0.9999, 0.3298, 0.5874], ["Ga", 0.1655, 0.6665, 0.5439], ["Ga", 0.3321, 0.0007, 0.543], ["Ga", 0.1689, 0.1688, 0.5438], ["Ga", 0.3327, 0.4992, 0.5441], ["Ga", 0.4958, 0.8324, 0.5414], ["Ga", 0.5023, 0.3353, 0.5439], ["Ga", 0.667, 0.6631, 0.5419], ["Ga", 0.8365, 0.004, 0.5418], ["Ga", 0.6681, 0.1669, 0.5429], ["Ga", 0.8343, 0.4989, 0.5435], ["Ga", 0.0005, 0.8323, 0.5428], ["Ga", 0.0004, 0.3334, 0.5449], ["N", 0.0, 0.5, 0.5293], ["N", 0.1667, 0.8333, 0.5293], ["N", 0.0, 0.0, 0.5293], ["N", 0.1667, 0.3333, 0.5293], ["N", 0.3333, 0.6667, 0.5293], ["N", 0.3333, 0.1667, 0.5293], ["N", 0.5, 0.5, 0.5293], ["N", 0.6667, 0.8333, 0.5293], ["N", 0.5, 0.0, 0.5293], ["N", 0.6667, 0.3333, 0.5293], ["N", 0.8333, 0.6667, 0.5293], ["N", 0.8333, 0.1667, 0.5293], ["Ga", 0.0, 0.5, 0.4876], ["Ga", 0.1667, 0.8333, 0.4876], ["Ga", 0.0, 0.0, 0.4876], ["Ga", 0.1667, 0.3333, 0.4876], ["Ga", 0.3333, 0.6667, 0.4876], ["Ga", 0.3333, 0.1667, 0.4876], ["Ga", 0.5, 0.5, 0.4876], ["Ga", 0.6667, 0.8333, 0.4876], ["Ga", 0.5, 0.0, 0.4876], ["Ga", 0.6667, 0.3333, 0.4876], ["Ga", 0.8333, 0.6667, 0.4876], ["Ga", 0.8333, 0.1667, 0.4876], ["N", 0.1667, 0.6667, 0.4739], ["N", 0.3333, 1.0, 0.4739], ["N", 0.1667, 0.1667, 0.4739], ["N", 0.3333, 0.5, 0.4739], ["N", 0.5, 0.8333, 0.4739], ["N", 0.5, 0.3333, 0.4739], ["N", 0.6667, 0.6667, 0.4739], ["N", 0.8333, 1.0, 0.4739], ["N", 0.6667, 0.1667, 0.4739], ["N", 0.8333, 0.5, 0.4739], ["N", 0.0, 0.8333, 0.4739], ["N", 1.0, 0.3333, 0.4739], ["Ga", 0.1667, 0.6667, 0.4322], ["Ga", 0.3333, 1.0, 0.4322], ["Ga", 0.1667, 0.1667, 0.4322], ["Ga", 0.3333, 0.5, 0.4322], ["Ga", 0.5, 0.8333, 0.4322], ["Ga", 0.5, 0.3333, 0.4322], ["Ga", 0.6667, 0.6667, 0.4322], ["Ga", 0.8333, 1.0, 0.4322], ["Ga", 0.6667, 0.1667, 0.4322], ["Ga", 0.8333, 0.5, 0.4322], ["Ga", 0.0, 0.8333, 0.4322], ["Ga", 1.0, 0.3333, 0.4322], ["N", 0.0, 0.5, 0.4185], ["N", 0.1667, 0.8333, 0.4185], ["N", 0.0, 0.0, 0.4185], ["N", 0.1667, 0.3333, 0.4185], ["N", 0.3333, 0.6667, 0.4185], ["N", 0.3333, 0.1667, 0.4185], ["N", 0.5, 0.5, 0.4185], ["N", 0.6667, 0.8333, 0.4185], ["N", 0.5, 0.0, 0.4185], ["N", 0.6667, 0.3333, 0.4185], ["N", 0.8333, 0.6667, 0.4185], ["N", 0.8333, 0.1667, 0.4185], ["Ga", 0.0, 0.5, 0.3768], ["Ga", 0.1667, 0.8333, 0.3768], ["Ga", 0.0, 0.0, 0.3768], ["Ga", 0.1667, 0.3333, 0.3768], ["Ga", 0.3333, 0.6667, 0.3768], ["Ga", 0.3333, 0.1667, 0.3768], ["Ga", 0.5, 0.5, 0.3768], ["Ga", 0.6667, 0.8333, 0.3768], ["Ga", 0.5, 0.0, 0.3768], ["Ga", 0.6667, 0.3333, 0.3768], ["Ga", 0.8333, 0.6667, 0.3768], ["Ga", 0.8333, 0.1667, 0.3768], ["N", 0.1667, 0.6667, 0.3631], ["N", 0.3333, 1.0, 0.3631], ["N", 0.1667, 0.1667, 0.3631], ["N", 0.3333, 0.5, 0.3631], ["N", 0.5, 0.8333, 0.3631], ["N", 0.5, 0.3333, 0.3631], ["N", 0.6667, 0.6667, 0.3631], ["N", 0.8333, 1.0, 0.3631], ["N", 0.6667, 0.1667, 0.3631], ["N", 0.8333, 0.5, 0.3631], ["N", 0.0, 0.8333, 0.3631], ["N", 1.0, 0.3333, 0.3631], ["H", 0.3333, 1.0, 0.3414], ["H", 0.1667, 0.1667, 0.3414], ["H", 0.3333, 0.5, 0.3414], ["H", 0.5, 0.8333, 0.3414], ["H", 0.6667, 0.6667, 0.3414], ["H", 0.6667, 0.1667, 0.3414], ["H", 0.8333, 0.5, 0.3414], ["H", 0.0, 0.8333, 0.3414], ["H", 1.0, 0.3333, 0.3414], ["Ga", 0.9955, 0.4999, 0.9961], ["Ga", 0.1656, 0.8313, 0.9999], ["Ga", 0.0008, 0.0021, 0.0091], ["Ga", 0.1676, 0.3381, 0.9998], ["Ga", 0.3298, 0.6652, 0.9975], ["Ga", 0.3203, 0.1592, 0.9996], ["Ga", 0.5001, 0.4982, 0.0007], ["Ga", 0.6637, 0.8295, 0.0075], ["Ga", 0.4969, 0.0022, 0.9982], ["Ga", 0.6611, 0.3305, 0.9973], ["Ga", 0.8365, 0.6783, 0.9977], ["Ga", 0.8272, 0.1609, 0.9988], ["N", 0.1634, 0.6623, 0.013], ["N", 0.331, 0.9977, 0.0138], ["N", 0.1637, 0.1715, 0.0155], ["N", 0.3351, 0.5035, 0.0137], ["N", 0.4979, 0.8343, 0.0127], ["N", 0.4927, 0.3262, 0.013], ["N", 0.6678, 0.6661, 0.015], ["N", 0.8307, 0.998, 0.0153], ["N", 0.665, 0.1667, 0.0129], ["N", 0.8294, 0.5038, 0.011], ["N", 0.0009, 0.8353, 0.0151], ["N", 0.9943, 0.3314, 0.0122], ["Ga", 0.1657, 0.6648, 0.0544], ["Ga", 0.3331, 0.9996, 0.0549], ["Ga", 0.1693, 0.1701, 0.0567], ["Ga", 0.3337, 0.5011, 0.0549], ["Ga", 0.4967, 0.8333, 0.0554], ["Ga", 0.4995, 0.3318, 0.0546], ["Ga", 0.6672, 0.6646, 0.0563], ["Ga", 0.8327, 0.0015, 0.0573], ["Ga", 0.6661, 0.1672, 0.0544], ["Ga", 0.8331, 0.5, 0.0535], ["Ga", 0.0001, 0.8309, 0.0564], ["Ga", 0.9993, 0.3341, 0.0541], ["N", 0.0, 0.5, 0.069], ["N", 0.1667, 0.8333, 0.069], ["N", 0.0, 0.0, 0.069], ["N", 0.1667, 0.3333, 0.069], ["N", 0.3333, 0.6667, 0.069], ["N", 0.3333, 0.1667, 0.069], ["N", 0.5, 0.5, 0.069], ["N", 0.6667, 0.8333, 0.069], ["N", 0.5, 0.0, 0.069], ["N", 0.6667, 0.3333, 0.069], ["N", 0.8333, 0.6667, 0.069], ["N", 0.8333, 0.1667, 0.069], ["Ga", 0.0, 0.5, 0.1108], ["Ga", 0.1667, 0.8333, 0.1108], ["Ga", 0.0, 0.0, 0.1108], ["Ga", 0.1667, 0.3333, 0.1108], ["Ga", 0.3333, 0.6667, 0.1108], ["Ga", 0.3333, 0.1667, 0.1108], ["Ga", 0.5, 0.5, 0.1108], ["Ga", 0.6667, 0.8333, 0.1108], ["Ga", 0.5, 0.0, 0.1108], ["Ga", 0.6667, 0.3333, 0.1108], ["Ga", 0.8333, 0.6667, 0.1108], ["Ga", 0.8333, 0.1667, 0.1108], ["N", 0.1667, 0.6667, 0.1244], ["N", 0.3333, 1.0, 0.1244], ["N", 0.1667, 0.1667, 0.1244], ["N", 0.3333, 0.5, 0.1244], ["N", 0.5, 0.8333, 0.1244], ["N", 0.5, 0.3333, 0.1244], ["N", 0.6667, 0.6667, 0.1244], ["N", 0.8333, 1.0, 0.1244], ["N", 0.6667, 0.1667, 0.1244], ["N", 0.8333, 0.5, 0.1244], ["N", 0.0, 0.8333, 0.1244], ["N", 1.0, 0.3333, 0.1244], ["Ga", 0.1667, 0.6667, 0.1662], ["Ga", 0.3333, 1.0, 0.1662], ["Ga", 0.1667, 0.1667, 0.1662], ["Ga", 0.3333, 0.5, 0.1662], ["Ga", 0.5, 0.8333, 0.1662], ["Ga", 0.5, 0.3333, 0.1662], ["Ga", 0.6667, 0.6667, 0.1662], ["Ga", 0.8333, 1.0, 0.1662], ["Ga", 0.6667, 0.1667, 0.1662], ["Ga", 0.8333, 0.5, 0.1662], ["Ga", 0.0, 0.8333, 0.1662], ["Ga", 1.0, 0.3333, 0.1662], ["N", 0.0, 0.5, 0.1798], ["N", 0.1667, 0.8333, 0.1798], ["N", 0.0, 0.0, 0.1798], ["N", 0.1667, 0.3333, 0.1798], ["N", 0.3333, 0.6667, 0.1798], ["N", 0.3333, 0.1667, 0.1798], ["N", 0.5, 0.5, 0.1798], ["N", 0.6667, 0.8333, 0.1798], ["N", 0.5, 0.0, 0.1798], ["N", 0.6667, 0.3333, 0.1798], ["N", 0.8333, 0.6667, 0.1798], ["N", 0.8333, 0.1667, 0.1798], ["Ga", 0.0, 0.5, 0.2215], ["Ga", 0.1667, 0.8333, 0.2215], ["Ga", 0.0, 0.0, 0.2215], ["Ga", 0.1667, 0.3333, 0.2215], ["Ga", 0.3333, 0.6667, 0.2215], ["Ga", 0.3333, 0.1667, 0.2215], ["Ga", 0.5, 0.5, 0.2215], ["Ga", 0.6667, 0.8333, 0.2215], ["Ga", 0.5, 0.0, 0.2215], ["Ga", 0.6667, 0.3333, 0.2215], ["Ga", 0.8333, 0.6667, 0.2215], ["Ga", 0.8333, 0.1667, 0.2215], ["N", 0.1667, 0.6667, 0.2352], ["N", 0.3333, 1.0, 0.2352], ["N", 0.1667, 0.1667, 0.2352], ["N", 0.3333, 0.5, 0.2352], ["N", 0.5, 0.8333, 0.2352], ["N", 0.5, 0.3333, 0.2352], ["N", 0.6667, 0.6667, 0.2352], ["N", 0.8333, 1.0, 0.2352], ["N", 0.6667, 0.1667, 0.2352], ["N", 0.8333, 0.5, 0.2352], ["N", 0.0, 0.8333, 0.2352], ["N", 1.0, 0.3333, 0.2352], ["H", 0.3333, 1.0, 0.2569], ["H", 0.1667, 0.1667, 0.2569], ["H", 0.3333, 0.5, 0.2569], ["H", 0.5, 0.8333, 0.2569], ["H", 0.6667, 0.6667, 0.2569], ["H", 0.6667, 0.1667, 0.2569], ["H", 0.8333, 0.5, 0.2569], ["H", 0.0, 0.8333, 0.2569], ["H", 1.0, 0.3333, 0.2569], ["Zn", 0.6757, 0.2254, 0.7402], ["O", 0.7521, 0.1864, 0.7785], ["O", 0.8051, 0.9462, 0.747], ["La", 0.378, 0.5811, 0.6764], ["O", 0.9945, 0.5024, 0.7566], ["O", 0.4477, 0.6492, 0.7272], ["O", 0.8019, 0.5237, 0.6967], ["O", 0.5435, 0.7333, 0.91], ["O", 0.4869, 0.9748, 0.6333], ["O", 0.915, 0.7219, 0.7492], ["Zn", 0.8661, 0.5201, 0.7342], ["La", 0.7673, 0.8343, 0.6523], ["O", 0.3967, 0.8714, 0.6916], ["O", 0.1279, 0.7034, 0.8674], ["La", 0.1944, 0.5277, 0.856], ["O", 0.953, 0.3146, 0.8488], ["La", 0.9552, 0.3793, 0.8005], ["La", 0.9933, 0.3185, 0.669], ["O", 0.3787, 0.2162, 0.6372], ["O", 0.6387, 0.6196, 0.7741], ["O", 0.6857, 0.2945, 0.6368], ["O", 0.8162, 0.1179, 0.6402], ["La", 0.9638, 0.0812, 0.8685], ["O", 0.9896, 0.4899, 0.9569], ["La", 0.1763, 0.1045, 0.6608], ["La", 0.3139, 0.9301, 0.864], ["O", 0.2217, 0.9328, 0.9098], ["O", 0.4758, 0.066, 0.7464], ["O", 0.1911, 0.5861, 0.8016], ["La", 0.1781, 0.1479, 0.8058], ["O", 0.6562, 0.8827, 0.689], ["O", 0.2621, 0.7687, 0.7481], ["La", 0.2145, 0.5329, 0.7466], ["O", 0.1837, 0.3458, 0.9615], ["O", 0.2293, 0.0271, 0.7049], ["La", 0.0209, 0.9505, 0.7301], ["O", 0.4062, 0.2487, 0.7877], ["O", 0.8131, 0.1249, 0.8983], ["La", 0.6105, 0.0442, 0.8152], ["O", 0.1625, 0.4856, 0.6987], ["La", 0.374, 0.507, 0.9313], ["O", 0.6427, 0.3201, 0.9583], ["La", 0.6454, 0.4392, 0.7977], ["O", 0.8689, 0.8469, 0.8836], ["Zn", 0.8265, 0.0254, 0.7045], ["Zn", 0.886, 0.1569, 0.7541], ["La", 0.4287, 0.1477, 0.932], ["O", 0.3328, 0.6712, 0.9586], ["O", 0.9833, 0.9755, 0.6343], ["La", 0.6179, 0.7528, 0.8646], ["O", 0.0197, 0.1266, 0.6957], ["O", 0.53, 0.5676, 0.6389], ["La", 0.9948, 0.2864, 0.9331], ["O", 0.2682, 0.3648, 0.8424], ["O", 0.6641, 0.3953, 0.7483], ["La", 0.6727, 0.63, 0.7262], ["O", 0.0005, 0.5027, 0.6405], ["O", 0.5336, 0.5196, 0.963], ["O", 0.4866, 0.3761, 0.9067], ["O", 0.8773, 0.8074, 0.6906], ["La", 0.5333, 0.8763, 0.7364], ["La", 0.7544, 0.2806, 0.8753], ["La", 0.715, 0.5247, 0.9337], ["O", 0.1747, 0.4905, 0.9056], ["Zn", 0.3234, 0.8365, 0.6531], ["O", 0.129, 0.8082, 0.9625], ["O", 0.3275, 0.675, 0.638], ["O", 0.749, 0.9621, 0.8363], ["O", 0.8155, 0.1053, 0.9615], ["La", 0.4177, 0.2449, 0.729], ["O", 0.8242, 0.5023, 0.8925], ["La", 0.908, 0.6821, 0.8561], ["La", 0.6136, 0.0912, 0.6698], ["O", 0.6171, 0.2541, 0.8358], ["O", 0.1679, 0.8548, 0.6389], ["La", 0.0492, 0.9422, 0.9343], ["O", 0.3537, 0.9273, 0.8107], ["Zn", 0.372, 0.7488, 0.807], ["O", 0.8431, 0.7329, 0.9603], ["O", 0.5292, 0.0731, 0.8948], ["La", 0.0836, 0.7448, 0.7837], ["La", 0.7693, 0.8319, 0.794], ["O", 0.0601, 0.251, 0.7745], ["O", 0.1695, 0.323, 0.6418], ["La", 0.4402, 0.3307, 0.8584], ["La", 0.6272, 0.9638, 0.9276], ["O", 0.8201, 0.6511, 0.6369], ["O", 0.2626, 0.104, 0.849], ["O", 0.0689, 0.1372, 0.9111], ["Zn", 0.2961, 0.9113, 0.7202], ["O", 0.1776, 0.9971, 0.7681], ["O", 0.9787, 0.8801, 0.8162], ["O", 0.7947, 0.1791, 0.7171], ["O", 0.4155, 0.7564, 0.8487], ["La", 0.6028, 0.4117, 0.6619], ["La", 0.1635, 0.6829, 0.9294], ["O", 0.5506, 0.8455, 0.7869], ["O", 0.5483, 0.2273, 0.6952], ["O", 0.2536, 0.1112, 0.9631], ["O", 0.4738, 0.4408, 0.7006], ["Zn", 0.3694, 0.052, 0.7807], ["La", 0.9877, 0.6732, 0.6684], ["O", 0.8909, 0.5539, 0.8124], ["O", 0.4915, 0.0041, 0.9593], ["O", 0.647, 0.5789, 0.8414]]}, "definitions": "The barrier for holes is the channel's valence edge less the insulator's, and that for electrons is the insulator's conduction edge less the channel's. By our own rule, the glass's valence edge passes over one filled level for every 20 anions, which in oxides usually puts it 0.2 to 0.7 eV under the highest, and with nitrogen can put it further. Its conduction edge passes over up to as many empty levels that are spread over fewer than ten atoms.", "run_times": ["r²SCAN and HSE06 on the channel's crystal (4 atoms): 11 s on 16 vCPUs (Intel Xeon).", "melt, quench and vibrations of the glass with PET-MAD, 6 runs (96 atoms): 1,725 to 1,817 s each on 4 vCPUs (AMD EPYC).", "r²SCAN relaxation of the glass in the DFT code, 6 runs (96 atoms): 185 to 885 s each on 16 vCPUs (AMD EPYC).", "levels of the glass in the DFT code, once with HSE06 and twice with dielectric-dependent PBE0, 6 runs (96 atoms): 302 to 584 s each on 16 vCPUs (AMD EPYC, Intel Xeon).", "melt and quench of the insulator on the channel with PET-MAD, 10 runs (273 atoms): 921 to 1,652 s each on 16 vCPUs (AMD EPYC, Intel Xeon).", "r²SCAN relaxation of the stack in the DFT code, 10 runs (363 atoms): 417 to 1,070 s each on 16 vCPUs (AMD EPYC, Intel Xeon)."]}